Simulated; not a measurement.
{"formula": "MgCdSeS", "space_group": "P3m1", "property": "large polarons", "method": {"name": "r²SCAN+rVV10, by Fröhlich's model and Feynman's solution of it, from the band masses, the Born charges and the vibrations at Γ, with the response to a field in r²SCAN", "program": "dft", "known_error": "In our tests on six simple semiconductors and halides, the electrons' coupling lay within 20% of the value that follows from measurements in five (listed by Devreese, arXiv:cond-mat/0004497) and was half of it in CuCl (whose measured phonon we took from memory), and holes, edges of d or f bands and compounds of Pb, Bi or Po weren't tested."}, "notes": ["Spin–orbit coupling is left out. Where an edge is made of the levels of Se, other than s levels, it can change that carrier's mass severalfold, and the other values change with the mass.", "Masses are in electron masses, at the polar phonons' energy from each band edge, and α is the Fröhlich coupling. The model leaves out short-range forces, which can trap a carrier whatever its α.", "The remaining notes are on the crystal's structure and ground state.", "The gap in r²SCAN+rVV10 is typically 20 to 30% too narrow, by our tests."], "values": {"electron_frohlich_coupling": 0.629, "electron_polaron_binding_meV": 23, "electron_polaron_mass_m_e": 0.2, "hole_frohlich_coupling": 1.41, "hole_polaron_binding_meV": 53, "hole_polaron_mass_m_e": 1.4, "mean_longitudinal_polar_phonon_meV": 37}, "structure": {"cell": {"a": 4.158, "c": 6.79}, "sites": [["Mg", "1a", 0, 0, 0], ["Cd", "1b", "1/3", "2/3", 0.4708], ["Se", "1a", 0, 0, 0.6208], ["S", "1b", "1/3", "2/3", 0.0972]], "relaxed_in": "r²SCAN+rVV10", "starting_structure": "a calculated one from the Open Quantum Materials Database"}, "ground_state": {"method": "r²SCAN+rVV10", "program": "dft", "energy_above_hull_meV_per_atom": 64, "magnetic_order": "none"}, "notes_on_the_results": {"notes": ["ε∞ is 4.89 and ε₀ is 7.77, and 1/ε∞ − 1/ε₀, as a mean over directions, is 0.0758. The longitudinal polar modes that screen most lie between 24 and 44 meV.", "Electrons, at Γ: the conductivity mass is 0.18, and α uses ⟨√m⟩² = 0.18. Summed over the polar modes, α is 0.63, and with a mean phonon of 37 meV the length √(ħ/2mω) is 23.8 Å. The polaron is bound by 23.4 meV, and its mass is 0.20.", "Holes, at Γ: the conductivity mass is 0.99, and α uses ⟨√m⟩² = 0.91, over 2 bands. Summed over the polar modes, α is 1.41, and with a mean phonon of 37 meV the length √(ħ/2mω) is 10.6 Å. The polaron is bound by 53.5 meV, and its mass is 1.4. With the band's anisotropy, the coupling is taken to add to the polaron's mass as α = 1.74 would in a round band. By direction and band, the masses run from about 0.17 to 4.8 or more, so one mass stands for them only roughly."]}, "run_times": {"this_property": ["r²SCAN+rVV10 finite-difference Γ-point phonons with their ground state (4 atoms, 196 k-points): 20 s on 16 vCPUs (AMD EPYC).", "r²SCAN DFPT permittivity and Born charges with their ground state (4 atoms, 196 k-points, further k-points of its own for the field's response): 44 s on 4 vCPUs (Intel Xeon 6975P-C).", "r²SCAN+rVV10 single point with band energies (4 atoms, 144 k-points, bands at 56 k-points): 11 s on 4 vCPUs (AMD EPYC).", "Together these used 9.0 vCPU-minutes."]}}